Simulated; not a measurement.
{"property": "migration barrier of a dopant or an impurity", "host": "CoSi2", "host_structure": "fluorite-type", "guest": "In", "defect": "In on a site of Co, paired with a vacancy of Co", "definition": "The highest point of the lowest path that was found on which the guest can travel without end in at least one direction, counted from the defect's lowest form (a form is a relaxed local minimum). As for diffusion in equilibrium, the path needn't pass through that form, though a guest that starts there has to get out of it first. In r²SCAN that form isn't the plain pair here, but the same atoms rearranged: In 0.5 Å from a site of Si, with a site of Co empty 2.3 Å from its own, and a host atom on another element's site. Only paths on which the vacancy stays within 5.2 Å of the guest's site count, so the path has any way that the vacancy needs round the guest as well as their exchange. At most one host atom may be on a site of another element, and it has to stay near the guest. It leaves out the energy to form the vacancy.", "method": "Plane-wave PAW DFT in our DFT code, on the host's r²SCAN lattice, with the supercell fixed and all atoms free. Forms were relaxed from many starts and joined by climbing-image elastic bands, in r²SCAN at 420 eV, in 96 sites with 2×2×2 k-points. In all it took 48 relaxations and 73 bands in r²SCAN. r²SCAN's barrier is from single points on the deciding structures, at 520 eV with 5×5×5 k-points. It has no spin polarisation. There is no zero-point, thermal, spin–orbit or added dispersion term.", "known_errors": "r²SCAN missed 10 measured activation energies of solutes in Cu and Al by 0.23 eV on average (at worst 0.56 too low). No other host was checked. The search can miss a lower form or path. A second one, with other random starts and twice the effort, moved 3 of 97 barriers by over 0.1 eV. VASP, on the same structures, came within 0.02 eV of 18 r²SCAN barriers of closed-shell defects in hosts with a gap, on average, and 0.11 at worst.", "migration_barrier_eV": {"r2SCAN": 3.21}, "r2SCAN_barrier_is_for_travel": "in all three dimensions", "directions": {"about": "These are r²SCAN's as relaxed, and those by extent count from form A. Directions and planes are in the conventional cell, and stand for their equivalents, which together may span more dimensions than one path does. All but the lowest had a lighter search, and so are upper bounds.", "r2SCAN_barriers_by_extent_of_travel_eV": {"in all three dimensions": 3.24}, "r2SCAN_top_of_the_lowest_path_over_the_lowest_pair_with_no_antisite_eV": 2.18}, "path": {"about": "Structures and energies here are r²SCAN's as relaxed, before the final single points, and energies count from form A. A letter stands for all of a form's copies by symmetry, and a hop may be taken either way. Up to five of the lowest forms are listed, with those on the path. Other atoms than those named may lie well off their sites.", "forms": {"A": {"r2SCAN_energy_eV": 0.0, "is": "In 0.5 Å from a site of Si, with a site of Co empty 2.3 Å from its own, and a host atom on another element's site. Nearest to the guest are 2 Co at 2.51 Å, 4 Si at 2.59 to 2.63 Å and 3 Si at 2.90 to 3.04 Å."}, "B": {"r2SCAN_energy_eV": 0.94, "is": "In on a site of Si, with a site of Co empty 4.4 Å from its own, and a host atom on another element's site. Nearest to the guest are 3 Co at 2.43 to 2.44 Å and 7 Si at 2.52 to 2.85 Å."}, "C": {"r2SCAN_energy_eV": 1.06, "is": "In on a site of Co, with a site of Co empty 3.8 Å from its own. Nearest to the guest are 8 Si at 2.59 to 2.64 Å."}, "D": {"r2SCAN_energy_eV": 1.48, "is": "In 0.5 Å from a site of Si, with a site of Co empty 2.3 Å from its own, and a host atom on another element's site. Nearest to the guest are 4 Si at 2.45 to 2.67 Å, 2 Co at 2.53 to 2.63 Å and 2 Si at 2.88 to 3.04 Å."}, "E": {"r2SCAN_energy_eV": 1.58, "is": "In 0.4 Å from a site of Si, with a site of Co empty 2.3 Å from its own, and a host atom on another element's site. Nearest to the guest are 2 Co at 2.53 Å, 4 Si at 2.59 to 2.64 Å and 3 Si at 2.91 to 3.04 Å."}, "F": {"r2SCAN_energy_eV": 2.48, "is": "In 0.8 Å from a site of Si, with a site of Co empty 2.3 Å from its own, and a host atom on another element's site. Nearest to the guest are 5 Si at 2.51 to 2.69 Å, 1 Co at 2.56 Å and 1 Co at 2.81 Å."}}, "hops": [{"hop": 1, "between": ["C", "A"], "largest_moves": "Si by 2.0 Å and In by 1.8 Å", "r2SCAN_energies_along_it_eV": [1.06, 1.19, 1.35, 1.24, 0.89, 0.47, 0.14, 0.0]}, {"hop": 2, "between": ["A", "D"], "largest_moves": "Co by 2.7 Å", "r2SCAN_energies_along_it_eV": [0.0, 0.34, 1.5, 2.81, 3.24, 2.9, 2.1, 1.66, 1.48], "is_the_highest": true}, {"hop": 3, "between": ["D", "F"], "largest_moves": "Si by 1.9 Å", "r2SCAN_energies_along_it_eV": [1.48, 1.71, 2.34, 2.62, 2.56, 2.48]}, {"hop": 4, "between": ["A", "A"], "largest_moves": "Si by 2.4 Å, Si by 2.4 Å and In by 0.8 Å", "r2SCAN_energies_along_it_eV": [0.0, 0.28, 1.01, 1.6, 1.75, 1.6, 1.01, 0.28, 0.0]}], "a_sequence_of_hops_that_repeats": [1, 1, 2, 3, 3, 2, 4], "at_the_highest_saddle": "Nearest to the guest are 4 Si at 2.49 to 2.69 Å and 2 Co at 2.50 to 2.53 Å."}, "r2SCAN_as_relaxed_by_sites_in_the_supercell_eV": {"96": 3.24}, "structures": {"about": "The cells are the host's r²SCAN ones. The atoms are those within 4.5 Å of the guest, in Å from it, as r²SCAN relaxed them. The saddle needn't lie beside the lowest form.", "space_group": "Fm-3m (225)", "conventional_cell_ang": [[5.315, 0.0, 0.0], [0.0, 5.315, 0.0], [0.0, 0.0, 5.315]], "supercell_ang": [[0.0, -10.63, 0.0], [-10.63, 0.0, 0.0], [0.0, 0.0, -10.63]], "lowest_form": ["In 0.00 0.00 0.00", "Co -1.65 -1.09 1.55", "Co 1.10 1.65 1.55", "Si -0.38 -2.54 0.30", "Si 2.54 0.38 0.30", "Si -0.24 0.24 -2.60", "Si -1.67 1.67 -1.16", "Si -0.29 0.29 2.87", "Si -3.02 0.20 0.29", "Si -0.20 3.02 0.29", "Si 2.37 -2.37 0.22", "Si -0.31 -2.40 -2.47", "Si 2.41 0.31 -2.47", "Si -0.29 -2.39 2.89", "Si 2.39 0.29 2.89", "Si -2.98 -2.41 0.20", "Si 2.41 2.98 0.20", "Si -0.21 3.05 -2.56", "Si -3.05 0.21 -2.56", "Si 2.33 -2.33 -2.43", "Si -2.95 0.27 2.88", "Si -0.27 2.95 2.88", "Co 1.05 -3.70 1.52", "Co 3.70 -1.05 1.52", "Co -1.60 -3.70 -1.14", "Co 3.70 1.61 -1.14", "Co -1.61 -1.04 -3.76", "Co 1.04 1.61 -3.76", "Si -3.05 3.05 0.30", "Si 2.38 -2.38 2.87", "Co 1.05 -1.05 4.18"], "highest_saddle": ["In 0.00 0.00 0.00", "Si 2.46 0.29 0.23", "Co -0.51 1.70 1.76", "Co -1.70 -1.01 1.58", "Si -0.45 -2.52 0.33", "Si -0.33 0.23 -2.55", "Si -1.79 1.64 -1.15", "Si -0.31 3.09 0.13", "Si -0.40 0.05 3.11", "Si -3.12 0.24 0.34", "Si 2.29 -2.39 0.25", "Si 2.33 0.29 -2.45", "Si -0.39 -2.38 -2.40", "Si 2.26 0.27 2.95", "Si 2.32 3.00 0.21", "Si -0.37 -2.41 2.94", "Si -3.05 -2.38 0.25", "Si -0.29 3.05 -2.49", "Si 2.25 -2.30 -2.36", "Co 3.56 -1.02 1.57", "Si -3.15 0.21 -2.56", "Co 3.59 1.62 -1.08", "Co 0.96 -3.70 1.56", "Co 0.95 1.60 -3.71", "Co -1.69 -3.70 -1.07", "Co -1.70 -1.04 -3.74", "Si -3.07 0.29 2.92", "Si -3.17 3.02 0.31", "Si 2.31 -2.40 2.93"]}, "warnings_in_any_run_including_those_set_aside": {"cutoff_below_recommended": "The cutoff of 420 eV is below the recommended 500 eV.", "neb_end_point": "The first end point is at least 1.957 eV higher than another geometry on the same side of the energy maximum, so the barrier from this end point is underestimated."}, "run_times": ["a stretch of the search, which is many r²SCAN relaxations and elastic bands, in our DFT code, 6 runs (95 atoms): 614 to 6,426 s each on 16 vCPUs (AMD EPYC).", "r²SCAN single point, at the higher cutoff and on the finer mesh, in our DFT code, 6 runs (95 atoms): 216 to 293 s each on 16 vCPUs (AMD EPYC)."]}